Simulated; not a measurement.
{"formula": "MgGaSnS4", "space_group": "Imma", "property": "plasma frequency and Fermi velocity", "method": {"name": "r²SCAN", "program": "The DFT code and BoltzTraP2 26.3.1", "known_error": "In our tests on 28 metals, its plasma frequencies missed the measured ones by 13% in the median and were mostly too high, most of all in the magnets Fe and FeSn, at 1.7 and 2.6 times the measured."}, "notes": ["BoltzTraP2 interpolated the bands from 125 irreducible k-points. The sums over the Fermi surface are at 300 K, without spin–orbit coupling. The plasma frequency is Drude's, unscreened. All electrons are taken to have one mean free path λ, which isn't calculated. Correlations that make electrons heavier are left out."], "structure": {"cell": {"a": 7.38, "b": 7.549, "c": 10.638}, "sites": [["Mg", "4a", 0, 0, 0], ["Ga", "4e", 0, 0.25, 0.6203], ["Sn", "4c", 0.25, 0.25, 0.25], ["S", "8h", 0, 0.0058, 0.7551], ["S", "8i", 0.2409, 0.25, 0.0001]], "relaxed_in": "r²SCAN", "starting_structure": "a calculated one from the Alexandria database"}, "values": {"plasma_frequency_eV": 2.92, "rms_fermi_velocity_1e5_m_per_s": 5.39, "resistivity_times_mean_free_path_1e-16_ohm_m2": 32.1, "lowest_plasma_frequency_eV": 2.29, "highest_plasma_frequency_eV": 3.52, "resistivity_times_mean_free_path_along_best_axis_1e-16_ohm_m2": 23.1, "resistivity_times_mean_free_path_along_worst_axis_1e-16_ohm_m2": 48.8}, "ground_state": {"method": "r²SCAN", "program": "dft", "energy_above_hull_meV_per_atom": 94, "magnetic_order": "none"}, "notes_on_the_results": {"notes": ["The plasma frequency is 3.52 eV along b, 2.81 along c and 2.29 along a, with a root mean square of 2.92. On their own k-mesh, these sums have 0.24 states per eV and atom at the Fermi level.", "The resistivity times λ is 23.1 × 10⁻¹⁶ Ω m² along b, 33.6 along c and 48.8 along a, with a harmonic mean of 32.1."]}, "run_times": {"this_property": ["r²SCAN single point with band energies, 3 runs (14 atoms, 144 k-points): from 9 s (bands at 54 k-points) to 22 s (bands at 320 k-points) on 16 vCPUs (AMD EPYC), summing to 42 s.", "BoltzTraP2, band interpolation and Boltzmann transport, 2 runs (14 atoms, 3 bands): 4 s (125 irreducible k-points) and 5 s (54 irreducible k-points) on 4 vCPUs (AMD EPYC).", "Together these used 12 vCPU-minutes."]}}